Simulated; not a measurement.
{"formula": "KAgVBr6", "space_group": "C2", "property": "relaxed structure and formation energy", "method": {"name": "r²SCAN+U+rVV10 (U = 1 eV on V)", "program": "dft", "known_error": "On oxides and halides with a U in our tests, it missed measured formation enthalpies by 0.03 eV per atom and volumes by 2% on average. Its competing phases and elements may have used any of our builds. Put on one zero, their energies agreed within 0.13 meV per atom in nine of ten, but about one magnetic run in fifty ended in another state."}, "notes": ["A learned potential took the relaxation's first steps, and DFT finished it. No distortion of lower symmetry was looked for, except any that an order of spins or orbitals brings, so the crystal may be unstable against one.", "The hull is built from a list of measured and predicted phases of these elements, in the same method. Most of those were relaxed by a learned potential and then loosely by DFT, which in a few left the potential's cell as it was.", "The energies of the metals with a U, and of O₂, F₂ and Cl₂, each have a shift that is fitted to measured formation enthalpies.", "A label such as Br1 counts that element's sites, in the structure's order.", "The formation energy is relative to bcc K, fcc Ag, V's fitted energy and solid Br₂.", "Our list of phases has no other structure of this formula, so none was compared.", "Its gap is called direct or indirect in the zone of the magnetic cell, which is twice as large as the crystal's primitive cell and folds its bands.", "In our tests on five chlorides and bromides, the gap in r²SCAN with a U was up to 1.5 eV too narrow.", "r²SCAN+U+rVV10 can choose the wrong magnetic order, or give one to a crystal that really has none.", "With a U, an order of the d orbitals can distort a crystal far more than it really does."], "caution": "Some of these results are doubtful; see the notes after them.", "values": {"formation_energy_eV_per_atom": -0.973, "energy_above_hull_meV_per_atom": 56, "band_gap_eV": 0.39, "gap_is_direct": false, "least_direct_gap_eV": 0.54, "density_g_per_cm3": 4.0, "volume_Å3_per_atom": 31.22, "magnetic_order": "antiferromagnetic", "kind_of_order_is_decided_in_this_method": true, "net_moment_μB_per_formula_unit": 0.0, "dimensions_of_bonding": 3, "is_polar": true, "nearest_neighbours_Å": {"V–Br": 2.45, "Ag–Br": 2.61, "K–Br": 3.2}, "neighbours": {"K": "6 Br (2 at 3.20, 2 at 3.21 and 2 at 3.23 Å) [KBr₆ octahedron, angles 82 to 111°]", "Ag": "6 Br (2 at 2.61, 2 at 2.62 and 2 at 3.06 Å) [AgBr₆ octahedron, uneven bonds, angles 77 to 97°]", "V": "6 Br (2 at 2.45, 2 at 2.59 and 2 at 2.61 Å) [VBr₆ octahedron, angles 82 to 103°]", "Br1": "1 V at 2.61 Å, 1 Ag at 2.62 Å (V–Br–Ag 99°) and 1 K at 3.20 Å", "Br2": "1 V at 2.45 Å, 1 Ag at 3.06 Å and 1 K at 3.23 Å", "Br3": "1 V at 2.59 Å, 1 Ag at 2.61 Å (V–Br–Ag 101°) and 1 K at 3.21 Å"}, "shortest_distances_of_other_pairs_Å": {"Ag–V": 3.96}, "lowest_mixture_of_other_formulas": [{"formula": "KAgBr3", "space_group": "Pnma", "share_of_atoms": 0.556, "formation_energy_eV_per_atom": -1.013, "structure_is_from": "Alexandria"}, {"formula": "VBr3", "space_group": "P-1", "share_of_atoms": 0.444, "formation_energy_eV_per_atom": -1.048, "structure_is_by_analogy": true}], "energy_above_that_mixture_meV_per_atom": 56}, "structure": {"cell": {"a": 7.211, "b": 11.444, "c": 6.83, "beta": 94.4}, "sites": [["K", "2a", 0, 0, 0], ["Ag", "2b", 0, 0.6862, 0.5], ["V", "2b", 0, 0.3401, 0.5], ["Br", "4c", 0.1214, 0.5128, 0.7244], ["Br", "4c", 0.16, 0.2073, 0.7389], ["Br", "4c", 0.2057, 0.8415, 0.6955]], "relaxed_in": "r²SCAN+U+rVV10 (U = 1 eV on V)", "before_relaxation": {"source": "a calculated one from the Alexandria database", "space_group": "P312", "cell": {"a": 7.1, "c": 7.015}, "sites": [["K", "1a", 0, 0, 0], ["Ag", "1d", "1/3", "2/3", 0.5], ["V", "1f", "2/3", "1/3", 0.5], ["Br", "6l", 0.389, 0.0367, 0.7073]]}}, "notes_on_the_results": {"notes": ["The crystal's relaxation began in space group P312 with 9 atoms in the primitive cell, and didn't keep that symmetry.", "Through its 6 Br, Ag shares edges with 3 V. Through its 6 Br, V shares edges with 3 Ag. That count leaves out K.", "Occupations of the d shells' natural orbitals, out of 1 for each spin, with U = 1 eV on V: V, majority 0.98 × 2, 0.37, 0.26, 0.18 and minority 0.25, 0.22, 0.10, 0.06 × 2.", "The electrons with a U may settle in several states, and this is the lowest that a search found in this cell. The orbitals with a U have less symmetry than the starting structure, and the atoms were free to follow."]}, "run_times": {"relaxation_and_ground_state": ["The learned potential PET-OMat, first guess at the structure, which DFT may not use (9 atoms): 10 s on 4 vCPUs (AMD EPYC).", "r²SCAN+U+rVV10 single point, 14 runs: from 21 s (18 atoms, 12 k-points, spin-polarised, light settings) to 3.6 min (9 atoms, 150 k-points, spin-polarised, light settings) on 4 vCPUs (Intel Xeon), summing to 18 min.", "r²SCAN+U+rVV10 single point, 22 runs (spin-polarised): from 10 s (9 atoms, 96 k-points, light settings) to 83 s (9 atoms, 192 k-points, light settings) on 16 vCPUs (Intel Xeon), summing to 12 min.", "r²SCAN+U+rVV10 search for the lowest filling of the orbitals, 3 runs (spin-polarised, light settings): from 52 s (18 atoms, 9 k-points) to 5.7 min (9 atoms, 12 k-points) on 4 vCPUs (Intel Xeon), summing to 8.7 min.", "r²SCAN+U+rVV10 relaxation, 2 runs (9 atoms, spin-polarised): 31 s (72 k-points, 8 steps) and 77 s (150 k-points, 10 steps) on 16 vCPUs (Intel Xeon).", "r²SCAN+U+rVV10 single point with band energies, 3 runs (18 atoms, 98 k-points, spin-polarised): from 47 s (bands at 30 k-points) to 2.2 min (bands at 94 k-points) on 16 vCPUs (Intel Xeon), summing to 4.5 min.", "Together these used 6.6 vCPU-hours."]}}